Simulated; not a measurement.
{"formula": "SrTi(PO4)2", "space_group": "C2/m", "property": "relaxed structure and formation energy", "method": {"name": "r²SCAN", "program": "dft", "known_error": "On oxides and halides in our tests, it missed measured formation enthalpies by 0.07 eV per atom and volumes by 1% on average. Its competing phases and elements may have used any of our builds. Put on one zero, their energies agreed within 0.13 meV per atom in nine of ten, but about one magnetic run in fifty ended in another state."}, "notes": ["A learned potential took the relaxation's first steps, and DFT finished it. No distortion of lower symmetry was looked for, except any that an order of spins or orbitals brings, so the crystal may be unstable against one.", "The hull is built from a list of measured and predicted phases of these elements, in the same method. Most of those were relaxed by a learned potential and then loosely by DFT, which in a few left the potential's cell as it was.", "In our tests the cohesive energies of 22 transition metals missed by 0.4 eV per atom on average, and a compound carries its elements' errors in proportion.", "A label such as O1 counts that element's sites, in the structure's order.", "The relaxed crystal is itself among the listed phases, one from the Materials Project.", "In a wide-gap oxide of Ti, V, Nb, Ta, Mo or W, the gap in r²SCAN is typically 0 to 15% below the measured edge of absorption, by our tests."], "caution": "Some of these results are doubtful; see the notes after them.", "structure": {"cell": {"a": 8.115, "b": 5.209, "c": 7.36, "beta": 93.5}, "sites": [["Sr", "2a", 0, 0, 0], ["Ti", "2c", 0, 0, 0.5], ["P", "4i", 0.3653, 0, 0.7183], ["O", "4i", 0.228, 0, 0.5654], ["O", "4i", 0.3053, 0, 0.908], ["O", "8j", 0.0269, 0.2581, 0.308]], "relaxed_in": "r²SCAN", "before_relaxation": {"source": "a calculated one from the Materials Project", "space_group": "C2/m", "cell": {"a": 8.158, "b": 5.269, "c": 7.456, "beta": 93.23}, "sites": [["Sr", "2a", 0, 0, 0], ["Ti", "2c", 0, 0, 0.5], ["P", "4i", 0.3648, 0, 0.7164], ["O", "4i", 0.229, 0, 0.5623], ["O", "4i", 0.3009, 0, 0.9035], ["O", "8j", 0.0266, 0.2585, 0.3079]]}}, "values": {"formation_energy_eV_per_atom": -2.95, "energy_above_hull_meV_per_atom": 0, "cohesive_energy_eV_per_atom": 5.95, "band_gap_eV": 3.04, "gap_is_direct": true, "least_direct_gap_eV": 3.04, "density_g_per_cm3": 3.48, "volume_Å3_per_atom": 12.94, "magnetic_order": "none", "dimensions_of_bonding": 3, "is_polar": false, "nearest_neighbours_Å": {"P–O": 1.51, "Ti–O": 1.88, "Sr–O": 2.61}, "neighbours": {"Sr": "10 O (2 at 2.61, 4 at 2.63 and 4 at 3.10 Å)", "Ti": "6 O (2 at 1.88 and 4 at 1.97 Å) [TiO₆ octahedron, angles 86 to 94°]", "P": "4 O (1 at 1.51, 1 at 1.53 and 2 at 1.55 Å)", "O1": "1 P at 1.53 Å and 1 Ti at 1.88 Å (P–O–Ti 148°)", "O2": "1 P at 1.51 Å and 3 Sr (1 at 2.61 and 2 at 3.10 Å)", "O3": "1 P at 1.55 Å, 1 Ti at 1.97 Å (P–O–Ti 137°) and 1 Sr at 2.63 Å"}, "shortest_distances_of_other_pairs_Å": {"Sr–P": 3.46, "Sr–Ti": 3.68}, "lowest_mixture_of_other_formulas": [{"formula": "SrTi4(PO4)6", "space_group": "R-3", "share_of_atoms": 0.583, "formation_energy_eV_per_atom": -2.855, "structure_is_from": "the Materials Project"}, {"formula": "Sr2TiO(PO4)2", "space_group": "Cc", "share_of_atoms": 0.233, "formation_energy_eV_per_atom": -3.101, "structure_is_from": "the Materials Project"}, {"formula": "Sr2P2O7", "space_group": "Pnma", "share_of_atoms": 0.183, "formation_energy_eV_per_atom": -3.023, "structure_is_from": "the Materials Project"}], "energy_above_that_mixture_meV_per_atom": -7}, "measured": ["Measured on SrTi(PO4)2 (C2/c): density 3.492 g/cm³ (single crystal, 298 K, X-ray density, single-crystal X-ray diffraction).", "Measured on SrTi(PO4)2 (phase not stated): optical gap 3.6 eV (UV absorption edge, UV-Vis absorption).", "Measured on SrTiP2O8 (C2/c): volume 12.90 Å³/atom (293 K, diffraction)."], "notes_on_the_results": {"notes": ["Through its 10 O, Sr shares edges with 6 Sr, 2 Ti and 4 P, and corners with 2 P. Through its 6 O, Ti shares edges with 2 Sr, and corners with 6 P. Through its 4 O, P shares edges with 2 Sr, and corners with 1 Sr and 3 Ti.", "The formation energy is relative to fcc Sr (ferromagnetic in r²SCAN, unlike the real metal; the moments lower that metal by about 8 meV per Sr atom), ω-Ti (lower in r²SCAN than its usual form), black P (measured enthalpies usually start from red P or else from white P, which lies higher) and O₂ molecules.", "Another structure of this formula, a measured one (COD 7001618) in space group C2/c, lies 4 meV per atom below the crystal, which counts as a tie, and has nearly the same volume.", "No moments survive from a start with parallel spins.", "The band gap is direct, at the zone-boundary point k = (1, 0, 0). The valence bands are as high at a point near k = (0.2, 0, −0.37), to within 0.01 eV. Here k is in the reciprocal axes of the conventional cell."]}, "run_times": {"relaxation_and_ground_state": ["The learned potential PET-MAD, first guess at the structure, which DFT may not use (12 atoms): 11 s on 4 vCPUs (Intel Xeon).", "r²SCAN single point, 2 runs (12 atoms): 10 s (64 k-points, spin-polarised) and 15 s (256 k-points) on 4 vCPUs (Intel Xeon).", "r²SCAN relaxation (12 atoms, 64 k-points, 6 steps): 15 s on 4 vCPUs (Intel Xeon Platinum 8488C).", "r²SCAN single point with band energies (12 atoms, 64 k-points, bands at 125 k-points): 6 s on 16 vCPUs (AMD EPYC).", "r²SCAN single point with band energies (12 atoms, 64 k-points, bands at 40 k-points): 15 s on 4 vCPUs (Intel Xeon Platinum 8259CL).", "Together these used 6.0 vCPU-minutes."]}}